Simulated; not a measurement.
{"formula": "Ba8NiRh2", "space_group": "C2/m", "property": "orbital make-up of the electronic states", "method": {"name": "r²SCAN+rVV10, with Löwdin's projections of the states", "program": "our DFT code", "known_error": "In our tests on 61 crystals, our DFT code and VASP agreed within 0.05 eV on a centre and 1 point on a share nine times in ten, but another choice of orbitals often changes a share by 10 to 60% of itself, and typically moves a centre by 0.1 eV, or by 0.3 for an early metal's d and 0.7 for a metal's p."}, "notes": ["Our DFT code projects the states on free atoms' orbitals, made orthogonal by Löwdin's method, and our own script averages over energy, so counts and shares are approximate.", "The remaining notes are on the crystal's structure and ground state.", "r²SCAN+rVV10 can give a metal moments that are too large, or that the real one lacks, and can choose the wrong order."], "caution": "Some of these results are doubtful; see the notes after them.", "values": {"filled_shells": null, "shares_at_the_fermi_level_percent": null}, "structure": {"cell": {"a": 14.608, "b": 9.01, "c": 7.561, "beta": 90.97}, "sites": [["Ba", "4i", 0.1306, 0, 0.3045], ["Ba", "4i", 0.3779, 0, 0.6933], ["Ba", "8j", 0.1325, 0.2377, 0.8356], ["Ni", "2a", 0, 0, 0], ["Rh", "4i", 0.2658, 0, 0.9804]], "relaxed_in": "r²SCAN+rVV10", "starting_structure": "a calculated one from the Alexandria database"}, "ground_state": {"method": "r²SCAN+rVV10", "program": "our DFT code", "energy_above_hull_meV_per_atom": 78, "magnetic_order": "ferromagnetic", "kind_of_order_is_decided_in_this_method": false}, "notes_on_the_results": {"notes": ["A run for this analysis departs from the ground state's: a moment differs by 0.89 μB. So one of the two isn't converged, or they are in different states. For that reason its figures, which follow, don't count as the crystal's values. Filled states per atom, of the shells that this analysis covers, with their centre, and in brackets their mean energies around the 10% and the 90% mark: Ba 5p, 6.0 electrons at −14.06 eV (−14.46 to −13.68); Ni 3d, 9.2 electrons at −1.26 eV (−1.51 to −0.99); Rh 4d, 9.1 electrons at −1.87 eV (−2.16 to −1.46). Energies are from the Fermi level, and states are counted down to −12 eV, or −17 for Ba 5p. A shell may have gaps between its marks, and a little weight in a distant band can pull either one far out.", "A run for this analysis departs from the ground state's: a moment differs by 0.89 μB. So one of the two isn't converged, or they are in different states. For that reason its figures, which follow, don't count as the crystal's values. States at the Fermi level, per eV and per atom of each element: Ba 5d 0.610, Ni 3d 0.288 and Rh 4d 0.135. So the states there are 66% Ba 5d, 4% Ni 3d, 4% Rh 4d and 26% in other orbitals. The d shell of Ba is wide enough to take in part of its neighbours' states, so its share can be too high. All the states, of both spins, per eV and atom: 0.667 at the Fermi level. Below it they average 0.643 over 0.3 eV and 1.255 over 1.5 eV, and above it 0.575 and 1.168. Within 1.5 eV of the Fermi level, and averaged over about 0.1 eV, that density is highest (2.56) at −1.30 eV, and stays above half of that from −2.23 to −1.02 eV, which reaches beyond those 1.5 eV. It is lowest (0.55) at +0.15 eV.", "The remaining notes are on the crystal's structure and ground state.", "The magnetic order is undecided, since a rougher run with opposed spins, which are slight within the atomic spheres, ended near or below parallel spins and wasn't followed up.", "In its magnetic order, a distortion shifts atoms by up to 0.01 Å, which is averaged out in the structure that is given."]}, "run_times": {"this_property": ["Our DFT code, r²SCAN+rVV10 single point with density of states, 6 runs (22 atoms, 360-point k-mesh for the density of states, spin-polarised): from 11 min (60 k-points) to 66 min (168 k-points) on 32 vCPUs, summing to 3.1 h.", "Of these, the runs added for the analysis of the shells (methods run: r²SCAN+rVV10) used 49 vCPU-hours.", "Of these, the runs added for the analysis of the Fermi level (methods run: r²SCAN+rVV10) used 51 vCPU-hours.", "A calculation may also rest on runs that weren't added for it."]}}